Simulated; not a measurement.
{"formula": "YAlGeO5", "space_group": "C2/c", "property": "band gap under pressure", "method": {"name": "r²SCAN, from cells of slightly less and more volume with the shape and atoms relaxed, at 0 K", "program": "dft", "known_error": "In our tests of r²SCAN on nine mostly stiff crystals without moments, the gap's dE/d ln V was on average 1.0 eV from the measured one and its dE/dP 7 meV per GPa, though a soft crystal's error per GPa can be many times that."}, "notes": ["The remaining notes are on the crystal's structure and ground state.", "The gap in r²SCAN is typically 20 to 30% too narrow, by our tests."], "caution": "Some of these results are doubtful; see the notes after them.", "structure": {"cell": {"a": 6.518, "b": 8.69, "c": 6.836, "beta": 112.33}, "sites": [["Y", "4e", 0, 0.3208, 0.25], ["Al", "4a", 0, 0, 0], ["Ge", "4e", 0, 0.6771, 0.25], ["O", "4e", 0, 0.0718, 0.25], ["O", "8f", 0.1092, 0.2078, 0.6033], ["O", "8f", 0.1871, 0.4472, 0.9318]], "relaxed_in": "r²SCAN", "starting_structure": "a calculated one from the Alexandria database"}, "values": {"gap_slope_with_pressure_meV_per_GPa": 54.6, "gap_slope_with_log_volume_eV": -7.61, "least_direct_gap_slope_with_log_volume_eV": -7.47, "hydrostatic_bulk_modulus_GPa": 140}, "ground_state": {"method": "r²SCAN", "program": "dft", "energy_above_hull_meV_per_atom": 65, "band_gap_eV": 4.22, "magnetic_order": "none"}, "notes_on_the_results": {"notes": ["With 2% less and more volume (steps of 0.02 in ln V), and the shape and atoms relaxed, the pressure changes by +2.92 and −2.66 GPa, which is a bulk modulus of 140 GPa. Each 1% of volume changes a by 0.47%, b by 0.22% and c by 0.44%, and the angles too.", "The r²SCAN gap changes by +153 meV when squeezed and by −151 meV when stretched, so dE/d ln V is −7.61 eV and dE/dP is 54.6 meV per GPa.", "The least direct gap changes by +150 meV when squeezed and by −148 meV when stretched, so its dE/d ln V is −7.47 eV and its dE/dP is 53.5 meV per GPa.", "Its elastic constants didn't settle whether the structure is mechanically stable, and these results are for it with its symmetry kept.", "The remaining notes are on the crystal's structure and ground state.", "The crystal lies 65 meV per atom above another structure of this formula, one from the Materials Project in space group Pbam."]}, "run_times": {"this_property": ["r²SCAN relaxation in a fixed cell, 7 runs (16 atoms, 245 k-points): from 13 s (1 step) to 25 s (4 steps) on 16 vCPUs (Intel Xeon), summing to 2.4 min.", "r²SCAN single point with band energies, 3 runs (16 atoms): from 21 s (48 k-points, bands at 53 k-points) to 26 s (63 k-points, bands at 57 k-points) on 4 vCPUs (Intel Xeon), summing to 70 s.", "Together these used 44 vCPU-minutes."]}}